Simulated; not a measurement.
{"formula": "NaLiCe2S4", "space_group": "Imma", "property": "electric field gradients and quadrupole couplings", "method": {"name": "r²SCAN", "program": "dft", "known_error": "In our tests on 74 crystals, none a known magnet or with a U, 83 quadrupole couplings lay typically 10% from the measured ones, but small ones can be far off, and in four salts with nearly degenerate d orbitals Fe's Mössbauer splittings were mostly 1.6 to 3 times too large."}, "notes": ["The gradients are for atoms at rest. Vzz is the tensor's principal value of largest size. A coupling is the size of eQVzz/h, for the isotope's tabulated quadrupole moment Q (Stone, IAEA, INDC(NDS)-0833, 2021). A site's number counts its element's sites in the structure's order.", "Spin–orbit coupling is left out, which can move the gradients at and beside Ce. In our tests it moved some heavy elements' by next to nothing, and Bi's in Bi₂Se₃ by over half.", "The gradients are those of the magnetic state, whose order, uneven filling of the orbitals or slight distortion can give a site a gradient or an asymmetry that the structure's symmetry forbids. Where it makes a site's atoms differ, the largest is given. An NQR line leaves out the hyperfine field of that order, which would split it.", "The remaining notes are on the crystal's structure and ground state.", "r²SCAN leaves the 4f electron of trivalent Ce at the Fermi level, which can make an insulator a metal. A partly filled 4f shell has several states in r²SCAN, and a calculation can end in one that is up to 0.1 eV per atom above the lowest.", "Beside the open 4f shell of trivalent Ce, Eu or Yb, the gap in r²SCAN usually opens at the 4f levels, and was 4 to 8 times too narrow in our tests on five oxides.", "r²SCAN can choose the wrong magnetic order, or give one to a crystal that really has none."], "caution": "The crystal's structure or ground state is in some doubt; see the notes after the results.", "values": {"sites": {"Na": {"Vzz_1e21_V_per_m2": 0.043, "asymmetry": 0.54, "Vzz_axis": "along a", "isotope": "23Na", "quadrupole_coupling_size_MHz": 0.108, "highest_NQR_line_MHz": 0.057}, "Li": {"Vzz_1e21_V_per_m2": -0.005, "asymmetry": 0.33, "isotope": "7Li", "quadrupole_coupling_size_MHz": 0.0053, "highest_NQR_line_MHz": 0.0027}, "Ce1": {"Vzz_1e21_V_per_m2": null}, "Ce2": {"Vzz_1e21_V_per_m2": null}, "S1": {"Vzz_1e21_V_per_m2": 0.83, "asymmetry": 0.33, "isotope": "33S", "quadrupole_coupling_size_MHz": 1.39, "highest_NQR_line_MHz": 0.705}, "S2": {"Vzz_1e21_V_per_m2": -0.81, "asymmetry": 0.24, "isotope": "33S", "quadrupole_coupling_size_MHz": 1.37, "highest_NQR_line_MHz": 0.69}}}, "structure": {"cell": {"a": 8.141, "b": 8.198, "c": 11.563}, "sites": [["Na", "4c", 0.25, 0.25, 0.25], ["Li", "4a", 0, 0, 0], ["Ce", "4b", 0, 0, 0.5], ["Ce", "4d", 0.25, 0.25, 0.75], ["S", "8h", 0, 0.0075, 0.7479], ["S", "8i", 0.2471, 0.25, 0.5035]], "relaxed_in": "r²SCAN", "starting_structure": "a calculated one from the Alexandria database"}, "ground_state": {"method": "r²SCAN", "program": "dft", "energy_above_hull_meV_per_atom": 35, "magnetic_order": "ferromagnetic", "kind_of_order_is_decided_in_this_method": false}, "notes_on_the_results": {"notes": ["In 10²¹ V/m², Vzz comes out as −1.99 (asymmetry 0.00) at Ce1 and −1.59 (asymmetry 0.07) at Ce2. That isn't given as a value, since the f shell may be partly filled, and this calculation can't be relied on for which of its orbitals are filled.", "The remaining notes are on the crystal's structure and ground state.", "The magnetic order is undecided, since the lowest states are too close to rank with confidence.", "The gap depends on the order: in r²SCAN and on the same k-points, another state, with opposed spins and no net moment, has a gap that is 0.08 eV wider."]}, "run_times": {"this_property": ["r²SCAN single point with electric field gradients (16 atoms, 5×5×5 k-mesh, spin-polarised): 98 s on 16 vCPUs (Intel Xeon)."]}}